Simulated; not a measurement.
{"formula": "BaZnAs2O7", "space_group": "P2_1/c", "property": "band gap under pressure", "method": {"name": "r²SCAN, from cells of slightly less and more volume with the shape and atoms relaxed, at 0 K", "program": "dft", "known_error": "In our tests of r²SCAN on nine mostly stiff crystals without moments, the gap's dE/d ln V was on average 1.0 eV from the measured one and its dE/dP 7 meV per GPa, though a soft crystal's error per GPa can be many times that."}, "notes": ["The remaining notes are on the crystal's structure and ground state.", "The gap in r²SCAN is typically 20 to 30% too narrow, by our tests."], "values": {"gap_slope_with_pressure_meV_per_GPa": 22.4, "gap_slope_with_log_volume_eV": -1.3, "least_direct_gap_slope_with_log_volume_eV": -1.34, "hydrostatic_bulk_modulus_GPa": 57.9}, "structure": {"cell": {"a": 5.644, "b": 8.556, "c": 14.504, "beta": 112.8}, "sites": [["Ba", "4e", 0.0019, 0.1529, 0.2855], ["Zn", "4e", 0.282, 0.1488, 0.6129], ["As", "4e", 0.3418, 0.6857, 0.0133], ["As", "4e", 0.4066, 0.5333, 0.6574], ["O", "4e", 0.0913, 0.6637, 0.9038], ["O", "4e", 0.1595, 0.5607, 0.6902], ["O", "4e", 0.307, 0.5913, 0.1093], ["O", "4e", 0.3239, 0.1211, 0.7639], ["O", "4e", 0.3276, 0.6133, 0.5375], ["O", "4e", 0.3642, 0.1515, 0.4854], ["O", "4e", 0.4821, 0.1536, 0.1486]], "relaxed_in": "r²SCAN", "starting_structure": "a measured one from the Crystallography Open Database"}, "ground_state": {"method": "r²SCAN", "program": "dft", "energy_above_hull_meV_per_atom": 0, "band_gap_eV": 3.81, "magnetic_order": "none"}, "notes_on_the_results": {"notes": ["With 2% less and more volume (steps of 0.02 in ln V), and the shape and atoms relaxed, the pressure changes by +1.21 and −1.11 GPa, which is a bulk modulus of 57.9 GPa. Each 1% of volume changes a by 0.36%, b by 0.23% and c by 0.37%, and the angles too.", "The r²SCAN gap changes by +25 meV when squeezed and by −27 meV when stretched, so dE/d ln V is −1.30 eV and dE/dP is 22.4 meV per GPa.", "The least direct gap changes by +26 meV when squeezed and by −27 meV when stretched, so its dE/d ln V is −1.34 eV and its dE/dP is 23.1 meV per GPa."]}, "run_times": {"this_property": ["r²SCAN relaxation in a fixed cell, 9 runs (44 atoms, 60 k-points): from 26 s (2 steps) to 72 s (7 steps) on 16 vCPUs (AMD EPYC), summing to 7.5 min.", "r²SCAN single point with band energies, 3 runs (44 atoms, 16 k-points, bands at 36 k-points): 22 to 24 s each on 16 vCPUs (AMD EPYC), summing to 70 s.", "Together these used 2.3 vCPU-hours."]}}